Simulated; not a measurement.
{"formula": "Y2Ru2Zn3", "space_group": "C2/m", "property": "plasma frequency and Fermi velocity", "method": {"name": "r²SCAN", "program": "The DFT code and BoltzTraP2 26.3.1", "known_error": "In our tests on 28 metals, its plasma frequencies missed the measured ones by 13% in the median and were mostly too high, most of all in the magnets Fe and FeSn, at 1.7 and 2.6 times the measured."}, "notes": ["BoltzTraP2 interpolated the bands from 3851 irreducible k-points. The sums over the Fermi surface are at 300 K, without spin–orbit coupling. The plasma frequency is Drude's, unscreened. All electrons are taken to have one mean free path λ, which isn't calculated. Correlations that make electrons heavier are left out."], "values": {"plasma_frequency_eV": 3.29, "rms_fermi_velocity_1e5_m_per_s": 3.41, "resistivity_times_mean_free_path_1e-16_ohm_m2": 17.1, "lowest_plasma_frequency_eV": 2.83, "highest_plasma_frequency_eV": 3.5, "resistivity_times_mean_free_path_along_best_axis_1e-16_ohm_m2": 15.4, "resistivity_times_mean_free_path_along_worst_axis_1e-16_ohm_m2": 21.7}, "structure": {"cell": {"a": 10.142, "b": 4.357, "c": 6.235, "beta": 107.6}, "sites": [["Y", "4i", 0.3804, 0, 0.6581], ["Ru", "4i", 0.0884, 0, 0.6756], ["Zn", "2a", 0, 0, 0], ["Zn", "4i", 0.2911, 0, 0.122]], "relaxed_in": "r²SCAN", "starting_structure": "a calculated one from the Alexandria database"}, "ground_state": {"method": "r²SCAN", "program": "dft", "energy_above_hull_meV_per_atom": 78, "magnetic_order": "none"}, "notes_on_the_results": {"notes": ["The plasma frequency is 3.50 eV along b, 3.48 at 17° from the normal to the ab plane and 2.83 at 17° from a, with a root mean square of 3.29. On their own k-mesh, these sums have 0.67 states per eV and atom at the Fermi level.", "The resistivity times λ is 15.4 × 10⁻¹⁶ Ω m² at 9° from the normal to the ab plane, 15.5 along b and 21.7 at 9° from a, with a harmonic mean of 17.1."]}, "run_times": {"this_property": ["r²SCAN single point with band energies, 8 runs (7 atoms, 405 k-points): from 9 s (bands at 164 k-points) to 24 s (bands at 1,926 k-points) on 16 vCPUs (AMD EPYC), summing to 2.0 min.", "BoltzTraP2, band interpolation and Boltzmann transport, 3 runs (7 atoms, 4 bands): from 3 s (164 irreducible k-points) to 8 s (1,171 irreducible k-points) on 4 vCPUs (AMD EPYC), summing to 15 s.", "BoltzTraP2, band interpolation and Boltzmann transport (7 atoms, 4 bands, 3,851 irreducible k-points): 48 s on 32 vCPUs (AMD EPYC).", "Together these used 58 vCPU-minutes."]}}